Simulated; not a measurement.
{"formula": "LiTa3Ir4Sb4", "space_group": "I-42m", "property": "Mössbauer parameters", "of": {"nucleus": "193Ir"}, "method": {"name": "r²SCAN", "program": "dft", "known_error": "These runs use's own PAW data, which differ from the ground state's."}, "notes": ["Spin–orbit coupling is left out, which can move the gradients at and beside Ta, Ir and Sb. In our tests it moved some heavy elements' by next to nothing, and Bi's in Bi₂Se₃ by over half.", "Where the asymmetry is near 1, the signs and Vzz's axis say little."], "caution": "The crystal's structure or ground state is in some doubt; see the notes after the results.", "values": {"sites": {"Ir": {"isomer_shift_mm_per_s": 0.57, "quadrupole_splitting_mm_per_s": -0.59, "Vzz_1e21_V_per_m2": -3.45, "asymmetry": 0.84, "Vzz_axis": "towards a neighbouring Sb"}}}, "structure": {"cell": {"a": 6.209, "c": 12.307}, "sites": [["Li", "2a", 0, 0, 0], ["Ta", "2b", 0, 0, 0.5], ["Ta", "4d", 0, 0.5, 0.25], ["Ir", "8i", 0.2335, 0.2335, 0.3684], ["Sb", "4c", 0, 0.5, 0], ["Sb", "4e", 0, 0, 0.2357]], "relaxed_in": "r²SCAN", "starting_structure": "a calculated one from the Open Quantum Materials Database"}, "ground_state": {"method": "r²SCAN", "program": "dft", "energy_above_hull_meV_per_atom": 0, "magnetic_order": "none"}, "notes_on_the_results": {"notes": ["The parameters are for atoms at rest. Velocities are for the γ ray of 73 keV. The splitting has the sign of eQVzz, for the ground level's tabulated quadrupole moment Q of +751 mb (Stone, IAEA, INDC(NDS)-0833, 2021).", "By Löwdin's projections in the DFT code, Ir's d orbitals hold 8.13 electrons, and dxy + dx²−y² − (dxz + dyz)/2 − dz² is −0.01, with z along the axis of Vzz. These counts move charge from anions to cations, so they compare only between sites with like neighbours, and to about 0.03 electron. A positive imbalance makes Vzz more positive, but uneven p orbitals, which aren't counted, often outweigh it.", "The isomer shift is against Ir metal, from the density at the nucleus by a straight line that is fitted to the measured shifts of 7 sites. So few sites make the known error itself unsure, and five of them are complex ions, which we calculated in salts of our own choice.", "The remaining notes are on the crystal's structure and ground state.", "Without spin–orbit coupling, a narrow gap in r²SCAN of a compound of Sb, Te, Hg or Tl can be too wide as well as too narrow."]}, "run_times": {"this_property": ["r²SCAN single point with electric field gradients (12 atoms, 144 k-points): 46 s on 4 vCPUs (Intel Xeon).", "r²SCAN single point (12 atoms, 144 k-points): 34 s on 4 vCPUs (Intel Xeon).", "Together these used 5.3 vCPU-minutes."]}}